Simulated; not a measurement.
{"formula": "AgCoIrO6", "space_group": "P-31c", "property": "orbital make-up of the electronic states", "method": {"name": "r²SCAN+U (U = 2.3 eV on Co), with Löwdin's projections of the states", "program": "our DFT code", "known_error": "In our tests on eleven compounds of Cr to Ni, VASP's U, which acts on other orbitals than our DFT code's, gave the d states 1 to 9 points more of the valence edge, in one made the lowest empty state another band's, and moved the d states' centre up by up to 0.4 eV and the anion's p down by up to 0.6 in the five where those were compared, while another choice of orbitals often changes a share by 10 to 60% of itself."}, "notes": ["Our DFT code projects the states on free atoms' orbitals, made orthogonal by Löwdin's method, and our own script averages over energy, so counts and shares are approximate.", "A shell's centre is the mean energy of the middle 80% of its filled states, over all its element's atoms, and its marks are the means around their 10% and 90% points. Its count includes its share of the bonds, so a formally empty shell has one too.", "What a shell has below the lowest energy that is counted, as in the 2s bands of N, O and F, is left out, so its count can be short.", "Energies are from the Fermi level, and states are counted down to −12 eV. A shell may have gaps between its marks, so its centre is a mean and needn't be a level. Weight in a distant band can pull a mark far out, and the centre too.", "The U lowers the filled states of the shell that it acts on and raises the empty ones, so these figures depend on its size.", "Densities of states are of both spins, and are converged to about 5%, except beside narrow peaks and in dips. Those at the Fermi level are averaged over about 0.1 eV, so beside a steep edge they take in its tail.", "The rest of the states lies in shells that aren't named, such as most elements' outer s, or in no orbital, as between the atoms. Most metals' empty p shells aren't projected on, so their neighbours' counts and shares take in part of that weight.", "These states are calculated without spin–orbit coupling, which would split Ir 5d.", "The remaining notes are on the crystal's structure and ground state.", "The magnetic orders were compared without spin–orbit coupling, which is strong on Ir, and can change which is lowest.", "r²SCAN+U can choose the wrong magnetic order, or give one to a crystal that really has none."], "caution": "The crystal's structure or ground state is in some doubt; see the notes after the results.", "values": {"filled_shells": {"Ag 4d": {"electrons_per_atom": 9.4, "centre_eV": -3.15, "lower_mark_eV": -5.3, "upper_mark_eV": -1.1}, "Co 3d": {"electrons_per_atom": 7.1, "centre_eV": -2.76, "lower_mark_eV": -5.8, "upper_mark_eV": -0.7}, "Ir 5d": {"electrons_per_atom": 6.0, "centre_eV": -5.4, "lower_mark_eV": -7.4, "upper_mark_eV": -0.9}, "O 2p": {"electrons_per_atom": 4.8, "centre_eV": -3.79, "lower_mark_eV": -7.0, "upper_mark_eV": -0.9}}, "states_at_the_fermi_level_per_eV_per_atom": 0.46, "mean_states_per_eV_per_atom_in_ranges_from_the_fermi_level": {"−1.5 to 0 eV": 0.7, "−0.3 to 0 eV": 0.71, "0 to 0.3 eV": 0.37, "0 to 1.5 eV": 0.37}, "shares_at_the_fermi_level_percent": {"O 2p": 52, "Ir 5d": 20, "Ag 4d": 13, "Co 3d": 10, "the rest": 4}, "states_at_the_fermi_level_per_eV_per_atom_of_its_element": {"Ag 4d": 0.54, "Co 3d": 0.42, "Ir 5d": 0.85, "O 2p": 0.37}}, "structure": {"cell": {"a": 4.995, "c": 9.121}, "sites": [["Ag", "2b", 0, 0, 0], ["Co", "2c", "1/3", "2/3", 0.25], ["Ir", "2d", "2/3", "1/3", 0.25], ["O", "12i", 0.0034, 0.3752, 0.1362]], "relaxed_in": "r²SCAN+U (U = 2.3 eV on Co)", "starting_structure": "a calculated one from the Alexandria database"}, "ground_state": {"method": "r²SCAN+U", "program": "our DFT code", "energy_above_hull_meV_per_atom": 89, "magnetic_order": "antiferromagnetic", "kind_of_order_is_decided_in_this_method": false}, "notes_on_the_results": {"notes": ["Within 1.5 eV of the Fermi level the density of states, per eV and atom and averaged over about 0.1 eV, is highest (0.80) at −1.15 eV. Within 1.5 eV of the Fermi level it is lowest (0.000) at the upper end of that range.", "The remaining notes are on the crystal's structure and ground state.", "The magnetic order is undecided, since the lowest states are too close to rank with confidence.", "In its magnetic order, a distortion shifts atoms by up to 0.02 Å, which is averaged out in the structure that is given.", "The crystal comes out as a metal with its U, which suits insulators: a U favours moments, and an order of charges or orbitals that would open a gap can be missed."]}, "run_times": {"this_property": ["Our DFT code, r²SCAN+U single point with density of states (36 atoms, 112 k-points, 832-point k-mesh for the density of states, spin-polarised): 6.7 min on 16 vCPUs (Intel Xeon)."]}}